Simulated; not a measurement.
{"formula": "MnIr5", "space_group": "P2/m", "property": "surface energy and work function", "of": {"face": "(0 0 1)", "termination": "2 Ir, with MnIr at 2.19 Å beneath it as cut"}, "method": {"name": "r²SCAN on a slab", "program": "dft", "known_error": "In our r²SCAN tests on four faces of Fe and Ni, work functions were 0.25 to 1.0 eV too low, and Fe's mean surface energy matched measurement; other magnets' are untested."}, "notes": ["The slab was started in the crystal's magnetic order, and no other was tried at the face.", "The surface stress is rough: in our test on one face of a metal, it went from 0.8 to 1.9 N/m with the mesh and the thickness.", "The moments are sizes, for each element's outermost atoms, however deep those lie. Each is within a sphere whose radius is about 0.4 of its atom's shortest bond, so a change in that bond at the face changes the value by that alone.", "The cut breaks 47.1 Ir–Ir (2.73 to 2.74 Å) bonds per nm², for the two new faces together.", "The slab is bare and stoichiometric. A learned potential (PET-OMat) chose its cut and starting positions, from which r²SCAN relaxed it. A reconstruction may have been missed, and no other thickness was tried.", "The values leave out spin–orbit coupling.", "The remaining notes are on the crystal's structure and ground state.", "r²SCAN can give a metal moments that are too large, or that the real one lacks, and can choose the wrong order."], "values": {"surface_energy_J_per_m2": 2.13, "work_function_eV": 5.32, "tensile_surface_stress_averaged_over_directions_N_per_m": 3.9, "outer_atoms_move_out_from_slab_middle_A": {"Ir": -0.07}, "moment_within_spheres_of_topmost_atoms_μB": {"Mn": 3.54}, "their_moment_within_spheres_in_the_crystal_μB": {"Mn": 3.55}}, "structure": {"cell": {"a": 4.681, "b": 2.719, "c": 6.628, "beta": 90.3}, "sites": [["Mn", "1a", 0, 0, 0], ["Ir", "1e", 0.5, 0.5, 0], ["Ir", "2m", 0.3358, 0, 0.6697], ["Ir", "2n", 0.1651, 0.5, 0.3309]], "relaxed_in": "r²SCAN", "starting_structure": "a calculated one from the Alexandria database", "slab": {"atoms": 24, "thickness_A": 13.3, "surface_cell": {"a": 5.41, "b": 5.41, "gamma": 119.7}}}, "ground_state": {"method": "r²SCAN", "program": "dft", "energy_above_hull_meV_per_atom": 18, "magnetic_order": "antiferromagnetic"}, "run_times": {"this_property": ["The learned potential PET-OMat, first guess at the structure, which DFT may not use (12 atoms): 9 s on 4 vCPUs (AMD EPYC).", "The learned potential PET-OMat, screening and relaxations of candidate slabs, 3 runs (at most 96 atoms): from 50 s (1 face) to 2.0 min (13 faces) on 16 vCPUs (Intel Xeon), summing to 3.8 min.", "r²SCAN relaxation in a fixed cell, 5 runs (spin-polarised, cell with vacuum): from 42 s (24 atoms, 49 k-points, 5 steps) to 4.3 min (72 atoms, 21 k-points, 5 steps) on 16 vCPUs, summing to 14 min.", "r²SCAN single point, 10 runs (spin-polarised): from 37 s (12 atoms, 10×10×10 k-mesh) to 4.7 min (72 atoms, 50 k-points, cell with vacuum) on 16 vCPUs, summing to 25 min.", "Together these used 11 vCPU-hours.", "These runs were for 5 cuts of its faces together."]}}